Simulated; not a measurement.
{"fragment": "cyclo[CH(SiCl3)CHCHCHCH]", "formula": "SiC5H5Cl3", "face": "tetragonal MoSi₂(110)", "about": "Part of a network of reactions for the thermal atomic layer deposition of MoSi2 on itself. The slab was cut from the crystal at rev-vdW-DF2's lattice (a = 3.215, c = 7.867 Å), and is 6.8 Å thick, with its lowest 50% of atoms held and Mo and Si outermost. In rev-vdW-DF2 its surface energy is 8% above that of the lowest face that was tried, (112), at chemical potentials midway between those of the film's equilibria with its two neighbouring solids. In rev-vdW-DF2's tests of this slab with Cl, CO and an adatom, a finer k-mesh than the energies' moved an energy of adsorption by up to 0.005 eV (0.2%), a wider cell (where the site was the same) by 0.007 eV (0.3%), and more held layers by 0.04 eV (2.1%), where the percentages are of those energies' mean size. The film is taken to be this form of the crystal, though it may grow in another, or be amorphous.", "method": "Plane-wave PAW DFT. rev-vdW-DF2 made the structures and vibrations, from starts that learned potentials proposed, and r²SCAN+rVV10, optB88-vdW and RPBE are single points on those structures. optB88-vdW is close kin to rev-vdW-DF2, so their agreement shows little, and RPBE has no dispersion, so it binds large fragments too weakly. A star marks what is adsorbed. Each fragment is alone in its cell on a clean face, where a film that grows is crowded and rough. Energies are electronic, with no zero-point energy unless they say so. The slab is Mo28Si56, with its lowest 42 atoms held, in a cell of 1.25 nm² by 25 Å, with a dipole correction. Its k-mesh is 2×2 shifted for structures and 3×3 for energies, which are extrapolated from a Gaussian smearing of 0.2 eV. Each energy had a search for lower electronic states. rev-vdW-DF2's also tested for a magnet, and the other methods have spin only where it found one. Free molecules and solids were relaxed in rev-vdW-DF2 too, in cells and meshes of their own, and each method has one cutoff for them and the slab. Atoms count as bonded within 1.22 times the sum of their covalent radii plus 0.1 Å, and hollows of different stacking aren't told apart. Wavenumbers are with the slab held still, so by the reduced mass the stretch of a bond to one of its atoms is too low, by up to about half where that atom is much the lighter.", "search": "The learned potential PET-MAD relaxed 112 starts, which were made by bringing the free molecule down onto the face, so a form that lies behind a barrier isn't among them. It then tried 96 changes to the lowest. Another learned potential relaxed 144 more starts. DFT relaxed 5 of the proposed structures.", "known_errors": ["Against 9 binding energies of H, O and small molecules on Ru, Rh and Ir, derived from measurements, the mean absolute error was 0.33 eV (29% of the mean size) in rev-vdW-DF2, 0.49 (43%) in r²SCAN+rVV10, 0.33 (29%) in optB88-vdW and 0.29 (25%) in RPBE. In rev-vdW-DF2, all of them were too strong. RPBE's error is mostly that of NH₃ and two alkanes, which it binds too weakly or not at all. In rev-vdW-DF2, 7 differences between them of over 0.2 eV (0.61 on average) were 25% off, and 100% had the right sign. So rev-vdW-DF2 missed our pass mark (0.2 eV and 25%, with differences under 50% off and 85% right in sign). Trends between faces are barely tested. No measured case had a halogen, a precursor or a large ligand, or was on Mo or a compound.", "A random 75 early fragments were searched again, about three times as hard and from another seed. In rev-vdW-DF2 that found a state over 0.1 eV lower (3% of a mean formation energy) in 6 of them, by at most 0.8 eV. The larger ones among them had had about 50 to 65 starts on PET-MAD, where later ones have 112."], "adsorption_energy_eV": {"reaction": "cyclo[CH(SiCl3)CHCHCHCH](g) → cyclo[CH(SiCl3)CHCHCHCH]*", "rev-vdW-DF2": -1.82, "r²SCAN+rVV10": -1.93, "optB88-vdW": -1.77, "RPBE": -0.31, "range": "1.62 eV, 111% of their mean size (0.16 eV without RPBE)", "signs": "agree"}, "formation_energy_eV": {"reaction": "3 HCl(g) + SiH4(g) + 5 CH4(g) → cyclo[CH(SiCl3)CHCHCHCH]* + 11 H2(g)", "rev-vdW-DF2": 1.62, "r²SCAN+rVV10": 2.15, "optB88-vdW": 1.55, "RPBE": 4.21, "range": "2.66 eV, 112% of their mean size (0.60 eV without RPBE)", "signs": "agree"}, "desorption": {"about": "Whole, by detailed balance with an ideal gas, assuming that every collision sticks with no barrier, on 15 sites a nm². It may react sooner. The adsorbate's atoms vibrate harmonically on a rigid slab, with imaginary modes and those under 50 cm⁻¹ raised to that, which understates the entropy of what is loosely bound.", "°C": [200, 300, 400], "rev-vdW-DF2_zero_point_change_on_adsorbing_eV": 0.01, "free_energy_of_adsorption_at_10_Pa_eV": {"rev-vdW-DF2": [-0.3, 0.01, 0.32], "r²SCAN+rVV10": [-0.42, -0.1, 0.21], "optB88-vdW": [-0.25, 0.06, 0.37]}, "log10_rate_constant_per_s": {"rev-vdW-DF2": [0.5, 3.8, 6.1], "r²SCAN+rVV10": [-0.7, 2.8, 5.3], "optB88-vdW": [1.1, 4.3, 6.5], "range": [1.8, 1.5, 1.2]}, "unbound_at_this_structure_or_too_weakly_bound_for_a_rate_in": ["RPBE"]}, "in_rev-vdW-DF2": {"bonded": "C to 1 Si (×2); C to 1 Mo (×2)", "bonds_to_the_slab_Å": {"C7–Si(s)": [1.96], "C9–Si(s)": [1.95], "C11–Mo(s)": [2.35], "C13–Mo(s)": [2.41]}, "own_bonds_Å": {"Cl1–Si2": 2.06, "Si2–Cl3": 2.06, "Si2–Cl4": 2.05, "Si2–C5": 1.87, "C5–C7": 1.55, "C7–C9": 1.54, "C9–C11": 1.51, "C5–C13": 1.51, "C11–C13": 1.42}, "bader_charge_e": -1.47, "bader_charges_e": {"Cl1": -0.74, "Si2": 2.79, "Cl3": -0.73, "Cl4": -0.73, "C5": -0.67, "C7": -0.57, "C9": -0.57, "C11": -0.19, "C13": -0.17}, "work_function_eV": {"clean": 4.45, "with_it": 4.66}, "d_band_centre_of_the_bonded_atoms_when_clean_eV": -0.11, "largest_move_of_a_slab_atom_Å": 0.22, "wavenumbers_cm-1": "19 25 26 80 94 99 157 164 186 221 246 262 337 431 463 539 560 569 639 714 722 759 780 869 887 900 939 975 1017 1052 1060 1128 1164 1183 1201 1274 1356 2789 2896 2923 3053 3081", "poses_and_their_eV_above_it_on_the_structures_mesh": [["C to 1 Si (×2); C to 1 Mo (×2)", 0.0], ["Cl to 1 Mo; C to 1 Mo (×2)", 0.45]], "structure_Å": "Cl1 0.00 0.00 4.84; Si2 -1.47 -1.40 4.53; Cl3 -0.89 -3.17 5.40; Cl4 -3.20 -0.76 5.44; C5 -1.69 -1.65 2.69; H6 -0.67 -1.96 2.35; C7 -2.17 -0.38 1.94; H8 -1.78 0.56 2.36; C9 -3.71 -0.45 1.93; H10 -4.20 0.19 2.68; C11 -3.99 -1.93 2.09; H12 -4.96 -2.28 2.45; C13 -2.78 -2.63 2.34; H14 -2.78 -3.63 2.77; Si(s) -1.57 -0.63 0.09; Si(s) -4.31 -0.04 0.12; Mo(s) -3.37 -2.81 0.01"}, "doubts": ["Some of these results are doubtful; see the notes after them."], "notes_on_the_results": {"doubts": ["In DFT 3 of its 5 starts didn't stay whole, and the lowest of those became cyclo[CH(SiCl2)CHCHCHCH]* + Cl*, so this minimum may be a high and short-lived one, whose energy is no guide to how strongly the face binds it."]}, "run_times": ["a search for a fragment's poses with the learned potential PET-MAD (98 atoms): 791 s on 16 vCPUs (AMD EPYC).", "relaxations with a learned potential, and not DFT (98 atoms): 39 s on one shared H100.", "rev-vdW-DF2 relaxation of a slab, 6 runs (84 to 98 atoms): 23 to 470 s each on 16 vCPUs (AMD EPYC, Intel Xeon).", "rev-vdW-DF2 single point on a slab, with a search for lower electronic states, 3 runs (84 to 98 atoms): 23 to 313 s each on 16 vCPUs (AMD EPYC).", "r²SCAN+rVV10 single point on a slab, with a search for lower electronic states, 2 runs (84 to 98 atoms): 89 to 417 s each on 16 vCPUs (AMD EPYC, Intel Xeon).", "optB88-vdW single point on a slab, with a search for lower electronic states, 2 runs (84 to 98 atoms): 34 to 106 s each on 16 vCPUs (AMD EPYC, Intel Xeon).", "RPBE single point on a slab, with a search for lower electronic states, 2 runs (84 to 98 atoms): 37 to 68 s each on 16 vCPUs (AMD EPYC, Intel Xeon).", "rev-vdW-DF2 force constants of an adsorbate by finite differences in the DFT code, 3 runs (98 atoms): 361 to 1,438 s each on 16 vCPUs (AMD EPYC, Intel Xeon)."]}